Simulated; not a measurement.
{"formula": "BiInRuO6", "space_group": "P-31c", "property": "plasma frequency and Fermi velocity", "method": {"name": "r²SCAN", "program": "The DFT code and BoltzTraP2 26.3.1", "known_error": "In our tests on 28 metals, its plasma frequencies missed the measured ones by 13% in the median and were mostly too high, most of all in the magnets Fe and FeSn, at 1.7 and 2.6 times the measured."}, "notes": ["BoltzTraP2 interpolated the bands from 776 irreducible k-points. The sums over the Fermi surface are at 300 K, without spin–orbit coupling. The plasma frequency is Drude's, unscreened. All electrons are taken to have one mean free path λ, which isn't calculated. Correlations that make electrons heavier are left out.", "These are the figures of the magnetic order that is given, and can change much with that order.", "The remaining notes are on the crystal's structure and ground state.", "Without a U, r²SCAN can turn an insulating oxide or halide with moments into a metal.", "The magnetic orders were compared without spin–orbit coupling, which is strong on Ru, and can change which is lowest.", "r²SCAN can give a metal moments that are too large, or that the real one lacks, and can choose the wrong order."], "structure": {"cell": {"a": 5.369, "c": 9.269}, "sites": [["Bi", "2b", 0, 0, 0], ["In", "2c", "1/3", "2/3", 0.25], ["Ru", "2d", "2/3", "1/3", 0.25], ["O", "12i", 0.0288, 0.3728, 0.6326]], "relaxed_in": "r²SCAN", "starting_structure": "a calculated one from the Alexandria database"}, "values": {"plasma_frequency_eV": 1.37, "rms_fermi_velocity_1e5_m_per_s": 2.36, "resistivity_times_mean_free_path_1e-16_ohm_m2": 81.9, "lowest_plasma_frequency_eV": 1.27, "highest_plasma_frequency_eV": 1.41, "resistivity_times_mean_free_path_along_best_axis_1e-16_ohm_m2": 79.1, "resistivity_times_mean_free_path_along_worst_axis_1e-16_ohm_m2": 88.4, "spin_polarisation_of_current_percent": 28}, "ground_state": {"method": "r²SCAN", "program": "dft", "energy_above_hull_meV_per_atom": 81, "magnetic_order": "ferromagnetic"}, "notes_on_the_results": {"notes": ["The plasma frequency is 1.41 eV in the ab plane and 1.27 along c, with a root mean square of 1.37.", "The resistivity times λ is 79.1 × 10⁻¹⁶ Ω m² in the ab plane and 88.4 along c, with a harmonic mean of 81.9.", "The mean plasma frequency is 1.09 eV for the majority spin and 0.82 eV for the minority spin, which add in squares. In these sums the two spins have 0.14 and 0.02 states per eV and atom, with root-mean-square velocities of 2.02 and 3.94 × 10⁵ m/s. With one relaxation time, the current's spin polarisation is 28%, in favour of the majority spin."]}, "run_times": {"this_property": ["r²SCAN single point with band energies, 8 runs (18 atoms, 600 k-points, spin-polarised): from 20 s (bands at 50 k-points) to 64 s (bands at 320 k-points) on 16 vCPUs, summing to 5.4 min.", "BoltzTraP2, band interpolation and Boltzmann transport, 4 runs (18 atoms, 9 bands): from 3 s (50 irreducible k-points) to 5 s (776 irreducible k-points) on 4 vCPUs (Intel Xeon), summing to 14 s.", "Together these used 87 vCPU-minutes."]}}